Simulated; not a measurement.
{"formula": "Mg3Cu5", "space_group": "Cmmm", "property": "relaxed structure and formation energy", "method": {"name": "r²SCAN", "program": "dft", "known_error": "On alloys and other crystals with few anions or none in our tests, it missed measured formation enthalpies by 0.05 eV per atom and volumes by 1.5% on average. Its competing phases and elements may have used any of our builds. Put on one zero, their energies agreed within 0.13 meV per atom in nine of ten, but about one magnetic run in fifty ended in another state."}, "notes": ["A learned potential took the relaxation's first steps, and DFT finished it. No distortion of lower symmetry was looked for, except any that an order of spins or orbitals brings, so the crystal may be unstable against one.", "The hull is built from a list of measured and predicted phases of these elements, in the same method. Most of those were relaxed by a learned potential and then loosely by DFT, which in a few left the potential's cell as it was.", "In our tests the cohesive energies of 22 transition metals missed by 0.4 eV per atom on average, and a compound carries its elements' errors in proportion.", "The states at the Fermi level are averaged over about 0.1 eV.", "A label such as Mg1 counts that element's sites, in the structure's order.", "The formation energy is relative to hcp Mg and fcc Cu.", "Our list of phases has no other structure of this formula, so none was compared."], "values": {"formation_energy_eV_per_atom": -0.006, "energy_above_hull_meV_per_atom": 116, "cohesive_energy_eV_per_atom": 3.08, "band_gap_eV": 0.0, "states_at_fermi_level_per_eV_per_atom": 0.3, "unenhanced_sommerfeld_coefficient_mJ_per_K2_per_mol_of_atoms": 0.71, "density_g_per_cm3": 5.78, "volume_Å3_per_atom": 14.02, "magnetic_order": "none", "dimensions_of_bonding": 3, "is_polar": false, "nearest_neighbours_Å": {"Mg–Cu": 2.57, "Cu–Cu": 2.65}, "neighbours": {"Mg1": "8 Cu (4 at 2.64 and 4 at 2.65 Å) and 4 Mg at 2.94 Å [cuboctahedron]", "Mg2": "10 Cu at 2.57 to 2.76 Å and 2 Mg at 2.94 Å [cuboctahedron]", "Cu1": "8 Cu (4 at 2.65 and 4 at 2.67 Å) and 4 Mg at 2.76 Å [cuboctahedron]", "Cu2": "6 Mg (2 at 2.65 and 4 at 2.66 Å) and 6 Cu (2 at 2.65 and 4 at 2.85 Å) [cuboctahedron]", "Cu3": "6 Mg (2 at 2.57, 2 at 2.64 and 2 at 2.74 Å) and 6 Cu (2 at 2.67 and 4 at 2.85 Å) [cuboctahedron]"}, "lowest_mixture_of_other_formulas": [{"formula": "MgCu2", "space_group": "Fd-3m", "share_of_atoms": 0.875, "formation_energy_eV_per_atom": -0.126, "structure_is_from": "the Materials Project"}, {"formula": "Mg2Cu", "space_group": "Fddd", "share_of_atoms": 0.125, "formation_energy_eV_per_atom": -0.095, "structure_is_from": "the Materials Project"}], "energy_above_that_mixture_meV_per_atom": 116}, "structure": {"cell": {"a": 6.908, "b": 8.045, "c": 4.037}, "sites": [["Mg", "2a", 0, 0, 0], ["Mg", "4j", 0, 0.2665, 0.5], ["Cu", "2b", 0.5, 0, 0], ["Cu", "4e", 0.25, 0.25, 0], ["Cu", "4h", 0.246, 0, 0.5]], "relaxed_in": "r²SCAN", "before_relaxation": {"source": "a calculated one from the Alexandria database", "space_group": "Cmmm", "cell": {"a": 6.984, "b": 8.056, "c": 4.12}, "sites": [["Mg", "2a", 0, 0, 0], ["Mg", "4j", 0, 0.2683, 0.5], ["Cu", "2b", 0.5, 0, 0], ["Cu", "4e", 0.25, 0.25, 0], ["Cu", "4h", 0.2416, 0, 0.5]]}}, "notes_on_the_results": {"notes": ["No lower state came from starting with parallel spins."]}, "run_times": {"relaxation_and_ground_state": ["The learned potential PET-MAD, first guess at the structure, which DFT may not use (8 atoms): 10 s on 4 vCPUs (AMD EPYC).", "r²SCAN single point, 5 runs (8 atoms): from 9 s (300 k-points, light settings) to 23 s (300 k-points, spin-polarised, light settings) on 4 vCPUs (Intel Xeon), summing to 77 s.", "r²SCAN relaxation, 2 runs (8 atoms): 11 s (336 k-points, 7 steps) and 28 s (792 k-points, 11 steps) on 16 vCPUs (Intel Xeon).", "r²SCAN single point with band energies (8 atoms, 384 k-points, bands at 321 k-points): 28 s on 16 vCPUs (Intel Xeon).", "Together these used 24 vCPU-minutes."]}}